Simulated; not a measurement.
{"formula": "Mg2Sc3VS8", "space_group": "R-3m", "property": "band gap", "method": {"name": "HSE06, without phonons or spin–orbit coupling", "program": "dft", "known_error": "In our tests on 44 magnetic insulators of 3d metals, HSE06 missed the measured gap, mostly an edge of absorption, by 0.7 eV on average, and was usually too wide."}, "notes": ["Whether the gap is direct is judged in the zone of the magnetic cell, which is twice as large as the crystal's primitive cell and folds its bands.", "HSE06 can open a false gap in a magnetic chalcogenide, pnictide or intermetallic compound of V, Cr, Fe, Co or Ni that is really a metal, or make a real gap far too wide: in one of our tests three times the measured one.", "The remaining notes are on the crystal's structure and ground state.", "r²SCAN can choose the wrong magnetic order, or give one to a crystal that really has none."], "caution": "The crystal's structure or ground state is in some doubt; see the notes after the results.", "structure": {"cell": {"a": 7.487, "c": 18.202}, "sites": [["Mg", "6c", 0, 0, 0.3749], ["Sc", "9d", 0.5, 0, 0.5], ["V", "3a", 0, 0, 0], ["S", "6c", 0, 0, 0.2422], ["S", "18h", 0.1532, 0.8468, 0.0825]], "relaxed_in": "r²SCAN", "starting_structure": "a calculated one from the Materials Project"}, "values": {"band_gap_eV": 2.12, "gap_type": "direct", "least_direct_gap_eV": 2.12}, "ground_state": {"method": "r²SCAN", "program": "dft", "energy_above_hull_meV_per_atom": 25, "band_gap_eV": 0.66, "magnetic_order": "antiferromagnetic"}, "notes_on_the_results": {"notes": ["The remaining notes are on the crystal's structure and ground state.", "In its magnetic order, a distortion strains the crystal by up to 0.4% and shifts atoms by up to 0.01 Å, which is averaged out in the structure that is given."]}, "run_times": {"this_property": ["HSE06 single point with band energies (28 atoms, 18 k-points, bands at 7 k-points, spin-polarised): 85 s on 32 vCPUs (AMD EPYC)."]}}